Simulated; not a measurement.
{"formula": "Cu6Zn3Ge", "space_group": "P2_1/m", "property": "plasma frequency and Fermi velocity", "method": {"name": "r²SCAN", "program": "The DFT code and BoltzTraP2 26.3.1", "known_error": "In our tests on 28 metals, its plasma frequencies missed the measured ones by 13% in the median and were mostly too high, most of all in the magnets Fe and FeSn, at 1.7 and 2.6 times the measured."}, "notes": ["BoltzTraP2 interpolated the bands from 4778 irreducible k-points. The sums over the Fermi surface are at 300 K, without spin–orbit coupling. The plasma frequency is Drude's, unscreened. All electrons are taken to have one mean free path λ, which isn't calculated. Correlations that make electrons heavier are left out."], "values": {"plasma_frequency_eV": 6.25, "rms_fermi_velocity_1e5_m_per_s": 8.8, "resistivity_times_mean_free_path_1e-16_ohm_m2": 11.8, "lowest_plasma_frequency_eV": 6.0, "highest_plasma_frequency_eV": 6.55, "resistivity_times_mean_free_path_along_best_axis_1e-16_ohm_m2": 11.0, "resistivity_times_mean_free_path_along_worst_axis_1e-16_ohm_m2": 12.4}, "structure": {"cell": {"a": 8.085, "b": 3.729, "c": 8.275, "beta": 91.42}, "sites": [["Cu", "2e", 0.0541, 0.25, 0.4011], ["Cu", "2e", 0.2515, 0.25, 1], ["Cu", "2e", 0.3509, 0.25, 0.3045], ["Cu", "2e", 0.4468, 0.25, 0.5961], ["Cu", "2e", 0.6548, 0.25, 0.1996], ["Cu", "2e", 0.8472, 0.25, 0.7983], ["Zn", "2e", 0.1445, 0.25, 0.6995], ["Zn", "2e", 0.7486, 0.25, 0.501], ["Zn", "2e", 0.9555, 0.25, 0.1018], ["Ge", "2e", 0.5528, 0.25, 0.8833]], "relaxed_in": "r²SCAN", "starting_structure": "a calculated one from the Alexandria database"}, "ground_state": {"method": "r²SCAN", "program": "dft", "energy_above_hull_meV_per_atom": 48, "magnetic_order": "none"}, "notes_on_the_results": {"notes": ["The plasma frequency is 6.55 eV along b, 6.20 at 11° from [101] and 6.00 at 10° from [10−1], with a root mean square of 6.25. On their own k-mesh, these sums have 0.24 states per eV and atom at the Fermi level.", "The resistivity times λ is 11.0 × 10⁻¹⁶ Ω m² along b, 12.1 at 18° from the normal to the bc plane and 12.4 at 18° from c, with a harmonic mean of 11.8."]}, "run_times": {"this_property": ["r²SCAN single point with band energies, 20 runs (20 atoms, 192 k-points): from 27 s (bands at 90 k-points) to 2.7 min (bands at 563 k-points) on 16 vCPUs, summing to 27 min.", "BoltzTraP2, band interpolation and Boltzmann transport, 4 runs (20 atoms, 9 bands): from 8 s (90 irreducible k-points) to 20 s (1,690 irreducible k-points) on 4 vCPUs (Intel Xeon), summing to 53 s.", "BoltzTraP2, band interpolation and Boltzmann transport (20 atoms, 9 bands, 4,778 irreducible k-points): 63 s on 32 vCPUs (Intel Xeon).", "Together these used 7.9 vCPU-hours."]}}